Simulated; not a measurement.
{"formula": "Ba2InSbSe5", "space_group": "Cmc2_1", "property": "relaxed structure and ground state", "method": {"name": "PBEsol", "program": "VASP 6.6.1", "in_general": "The crystal is relaxed with density functional theory in VASP, a plane-wave PAW code, using PBEsol, a GGA functional, with spin. DFT starts from a learned potential's guess (PET-MAD or PET-OMat) where that lies near the starting structure, and from the starting structure too where the guess goes far. A few collinear magnetic orders are tried wherever a moment survives, and the relaxation keeps the starting symmetry unless such an order lowers it. All this is at 0 K, for perfectly ordered crystals, without zero-point energy, spin–orbit coupling, a Hubbard U or long-range dispersion forces. VASP gives the energies, forces and stresses, and our own optimiser moves the atoms and the cell, with the stress corrected for the finite cutoff."}, "values": {"volume_Å3_per_atom": 29.17, "density_g_per_cm3": 5.73, "formation_energy_eV_per_atom": -1.192, "band_gap_eV": 0.72, "least_direct_gap_eV": 1.19, "magnetic_order": "none"}, "structure": {"cell": {"a": 4.278, "b": 18.879, "c": 13.004}, "sites": [["Ba", "4a", 0, 0.1137, 0], ["Ba", "4a", 0, 0.1296, 0.377], ["In", "4a", 0, 0.4395, 0.2407], ["Sb", "4a", 0, 0.2169, 0.6655], ["Se", "4a", 0, 0.0462, 0.6259], ["Se", "4a", 0, 0.2836, 0.023], ["Se", "4a", 0, 0.3097, 0.3217], ["Se", "4a", 0, 0.3557, 0.6863], ["Se", "4a", 0, 0.496, 0.9137]], "relaxed_in": "PBEsol", "starting_structure": "a measured one from the Crystallography Open Database", "before_relaxation": {"space_group": "Cmc2_1", "cell": {"a": 4.305, "b": 18.968, "c": 13.034}, "sites": [["Ba", "4a", 0, 0.1133, 0], ["Ba", "4a", 0, 0.128, 0.3789], ["In", "4a", 0, 0.4389, 0.238], ["Sb", "4a", 0, 0.2205, 0.6642], ["Se", "4a", 0, 0.0442, 0.6281], ["Se", "4a", 0, 0.2834, 0.0225], ["Se", "4a", 0, 0.3099, 0.3173], ["Se", "4a", 0, 0.3561, 0.6868], ["Se", "4a", 0, 0.4982, 0.9101]]}}, "measured": ["Measured at 153 K: a = 4.305 Å, b = 18.968 Å and c = 13.034 Å (Hao et al., Journal of Solid State Chemistry, 2012; COD 1562734). The relaxed volume is 1.3% smaller. In the measured cell, the relaxed fractional coordinates put every atom within 0.07 Å of its measured place."], "notes_on_the_results": {"notes": ["Relaxed Ba₂InSbSe₅: space group Cmc2_1, 18 atoms in the primitive cell, 29.17 Å³ per atom, 5.73 g/cm³", "Neighbours: Ba1 and Ba2 have 8 Se at 3.22 to 3.60 Å. In has 4 Se (1 at 2.56, 2 at 2.62 and 1 at 2.67 Å) [InSe₄ tetrahedron, angles 95 to 117°]. Sb has 6 Se at 2.64 to 3.26 Å [SbSe₆ octahedron, uneven bonds, angles 84 to 98°]. Se1 has 2 In at 2.62 Å (109° apart), 1 Sb at 3.26 Å and 2 Ba at 3.44 and 3.60 Å. Se2 has 2 Sb at 2.83 Å (98° apart) and 3 Ba (1 at 3.22 and 2 at 3.30 Å). Se3 has 1 In at 2.67 Å, 2 Sb at 2.99 Å and 3 Ba at 3.47 Å. Se4 has 1 Sb at 2.64 Å and 4 Ba (2 at 3.28 and 2 at 3.29 Å). Se5 has 1 In at 2.56 Å and 4 Ba (2 at 3.23 and 2 at 3.28 Å). The shortest In–Sb distance is 3.77 Å.", "Formation energy: −1.192 eV per atom, from bcc Ba (space group Im-3m), tetragonal In (space group I4/mmm), rhombohedral Sb (space group R-3m) and trigonal Se (space group P3_121).", "Magnetism: no moments survive from a start with parallel spins.", "Band gap (PBEsol): 0.72 eV, indirect, from a point near k = (0.27, 1, 0) to Γ. The least direct gap is 1.19 eV, at Γ. Here k is in the reciprocal axes of the conventional cell."]}, "run_times": {"this_calculation": ["VASP, PBEsol single point, 2 runs (18 atoms): 79 s (10 k-points, spin-polarised, light settings) and 2.9 min (81 k-points) on 32 vCPUs.", "The learned potential PET-OMat, finite-difference Hessian to precondition DFT's relaxation (18 atoms): 12 s on 4 vCPUs (AMD EPYC).", "VASP, PBEsol relaxation (18 atoms, 20 k-points, 4 steps): 3.4 min on 32 vCPUs (AMD EPYC).", "VASP, PBEsol single point with band energies (18 atoms, 81 k-points, bands at 81 k-points): 6.9 min on 32 vCPUs (AMD EPYC).", "Together these used 7.7 vCPU-hours."]}}